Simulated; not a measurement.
{"material": "amorphous SiO₂/largely crystalline HfO₂ with an oxide layer of 50% Ga and 50% V", "family": "dipole layers between amorphous silica and largely crystalline hafnia", "design": {"dopant": "V", "codopant": "Ga", "share": 50}, "added_cations_1e14_per_cm2": {"Ga": 3.63, "V": 3.63}, "method": "Learned potentials made this structure. NEP89 quenched the two films, and PET-MAD relaxed them, and then, with every mass set to 25 u, melted the middle of the stack at 5000 K, held it at 3200 K for 4.5 ps, cooled it to 1400 K in 9 ps and then to 100 K, and relaxed it. r²SCAN at 500 eV (PAW, Γ point, dipole correction) then relaxed it for up to 12 steps, towards 0.12 eV/Å. Atoms tagged 0 stayed where the potentials put them, and those tagged 2 moved as one body. The undoped stacks' and crystalline oxides' values were calculated beforehand in the DFT code, with the same PAW files. A threshold shift is the vacuum step of a blank, which is the same stack with a layer of HfO₂, less this stack's.", "check_against_measurements": "This method missed its check: for six elements, differences between mean shifts were 0.32 V off, where 0.25 was allowed and predicting no change gives 0.44. That supports a large change's direction, and not its size. The other quantities are unchecked. No measured shift was compared for Ga. No measured shift was compared for V.", "limits": "There is no silicon channel, gate metal or fixed charge, and the layer was put at the interface by hand. The potentials have no explicit long-range electrostatics. PET-MAD's energies favour large dipoles more than r²SCAN's do, so it probably exaggerates differences between layers. The slab's free faces can set its gap. The melt's height is fixed by an assumed volume for each oxide, which the added thickness mostly repeats.", "note": "This is one small glass. Its step scatters from glass to glass by 0.6 to 1.2 V, depending on the layer, so only the mean of many is a prediction. A state's shares are as the DFT code divides it among the atoms, and another division would give other shares.", "zero_of_the_shifts": "The blank only adds HfO₂ to HfO₂, which should shift nothing, yet its vacuum step lies 0.26 ± 0.05 V from that of the stack with no layer, for an unknown cause. So the zero of these shifts is unsure by about that much, and those from the blank were mostly more negative than the measured ones. This layer's mean shift is negative from the blank and positive from the stack with no layer, so the calculation doesn't show which way it moves a threshold.", "threshold_shift_of_all_cells_V": {"mean": -0.063, "standard_error": 0.073, "cells": 124, "mean_from_the_stack_with_no_layer": 0.216}, "r2SCAN": {"vacuum_step_hafnia_less_silica_eV": -1.095, "slab_gap_eV": 1.547, "highest_filled_state_shares": {"Si": 0.0, "O": 0.95, "Hf": 0.04, "Ga": 0.0, "V": 0.01}, "lowest_empty_state_shares": {"Si": 0.0, "O": 0.24, "Hf": 0.01, "Ga": 0.01, "V": 0.74}, "threshold_shift_V": -0.88, "largest_force_left_eV_per_angstrom": 0.111, "dopants": {"Ga": {"effective_coordination_number": 4.14, "oxygen_bond_angstrom": 1.868, "share_of_its_oxygens_on_Si": 0.2, "share_of_its_oxygens_on_Hf": 0.67}, "V": {"effective_coordination_number": 3.95, "oxygen_bond_angstrom": 1.733, "share_of_its_oxygens_on_Si": 0.13, "share_of_its_oxygens_on_Hf": 0.6}}, "Si_O_Si_bridges": 43, "oxygens_on_one_Si": 10, "O_O_bonds": 0}, "structure_from_the_learned_potentials": {"cell_angstrom": [10.5, 10.5, 29.0], "elements": "Si Si O O O Si O Si Si O O Si O O Si O O O O O O Si O O Si Si Si Si O O O Si O O O O Si O Si O O O O O Si O O O Si O O Si O Si O O Si O O O Si O Si O O O O O Si O Si O O O O Hf O Hf O Hf O O Hf O Hf Hf O O Hf O O O Hf O Hf O Hf O O O Hf O Hf O Hf Hf O Hf O O O O O O O O O O O O Hf O O O O Hf Hf O O Hf O O O Hf Hf Hf O Hf O O Hf O O O Ga O V V Ga O O O V O V Ga O O O O O O O Ga O O O O", "tags": "011011000100011110110110101111011001110111111100100100111010000011000100212111112222122221121212211111221112212111212121221212121222212221112211111111111111111111111111", "positions_angstrom": [[5.265, 9.789, 6.088], [7.562, 5.776, 9.142], [2.92, 6.774, 11.792], [4.364, 3.748, 6.492], [8.71, 5.417, 10.253], [2.029, 5.457, 12.108], [2.082, 4.79, 7.143], [4.171, 7.804, 8.101], [0.012, 1.104, 6.815], [2.956, 9.395, 11.753], [4.382, 6.175, 7.82], [0.307, 8.926, 5.823], [2.952, 1.602, 7.298], [10.407, 2.541, 13.591], [9.042, 8.947, 11.023], [8.085, 2.023, 12.506], [6.57, 6.046, 12.585], [5.263, 8.869, 7.465], [9.908, 3.34, 11.139], [8.668, 0.004, 10.853], [6.665, 4.502, 8.613], [3.699, 8.058, 11.245], [1.795, 2.933, 9.036], [0.81, 10.486, 5.926], [0.645, 1.11, 13.49], [8.231, 9.89, 6.06], [10.4, 8.836, 13.559], [6.552, 7.26, 11.528], [1.194, 5.589, 13.489], [1.162, 0.845, 11.952], [0.596, 0.721, 8.313], [7.184, 5.07, 13.682], [8.633, 4.503, 13.2], [3.448, 6.298, 5.452], [4.139, 8.991, 5.162], [7.805, 8.22, 11.766], [2.632, 0.44, 11.402], [7.362, 2.078, 9.981], [2.056, 1.378, 8.631], [10.338, 8.692, 11.947], [9.367, 8.259, 9.617], [4.231, 9.31, 14.392], [6.54, 6.744, 9.985], [6.2, 0.388, 11.844], [10.154, 4.656, 10.222], [3.722, 1.364, 12.122], [1.498, 8.148, 5.032], [10.365, 4.466, 8.619], [9.263, 3.127, 12.606], [6.758, 9.815, 5.401], [2.825, 8.132, 7.243], [6.231, 3.154, 9.497], [8.307, 6.558, 7.912], [2.994, 7.885, 5.635], [3.877, 8.06, 9.647], [2.761, 0.554, 9.797], [7.539, 1.086, 11.279], [8.932, 0.849, 6.452], [10.095, 10.406, 13.878], [9.318, 9.075, 5.134], [3.603, 5.219, 6.713], [0.397, 2.699, 6.704], [4.455, 2.186, 7.099], [5.073, 0.924, 6.262], [5.478, 3.557, 10.879], [0.956, 5.373, 10.873], [5.297, 2.321, 8.498], [10.45, 8.149, 7.241], [1.056, 3.74, 7.813], [5.206, 8.099, 11.862], [9.045, 8.014, 8.071], [8.076, 9.159, 7.493], [2.131, 5.782, 23.908], [2.304, 3.521, 16.419], [9.126, 5.782, 23.905], [0.575, 6.51, 15.054], [3.574, 2.34, 18.355], [3.784, 6.04, 19.8], [0.74, 4.178, 18.466], [4.129, 7.788, 15.984], [9.12, 2.973, 23.964], [2.125, 0.532, 23.914], [0.378, 1.824, 23.542], [0.382, 0.57, 21.959], [4.61, 3.06, 12.547], [9.133, 9.661, 22.445], [9.131, 0.533, 23.916], [0.377, 3.296, 22.156], [3.879, 7.072, 23.54], [9.822, 5.361, 16.194], [7.478, 4.92, 17.902], [5.628, 8.222, 23.968], [7.258, 5.802, 19.822], [5.624, 0.532, 23.901], [5.702, 8.662, 18.836], [7.386, 0.565, 21.958], [2.129, 4.41, 22.437], [9.098, 9.761, 20.285], [2.268, 4.754, 20.408], [9.09, 1.805, 19.671], [7.407, 0.824, 19.88], [5.72, 9.949, 20.397], [9.124, 4.407, 22.439], [7.364, 5.818, 21.958], [0.473, 5.657, 19.789], [3.745, 0.959, 19.865], [4.087, 4.934, 18.129], [5.622, 4.412, 22.441], [2.131, 2.974, 23.965], [5.922, 8.636, 16.636], [2.129, 8.224, 23.966], [7.495, 7.523, 18.809], [2.079, 7.155, 19.634], [7.302, 10.057, 18.302], [7.383, 8.542, 22.156], [7.361, 5.803, 15.146], [5.624, 5.78, 23.919], [0.432, 9.701, 18.372], [3.866, 0.563, 21.953], [7.997, 3.306, 15.676], [5.629, 9.654, 22.437], [5.621, 2.972, 23.965], [5.5, 7.117, 20.154], [3.88, 8.539, 22.148], [3.996, 10.003, 18.543], [3.874, 1.823, 23.534], [0.307, 0.784, 19.748], [3.876, 3.286, 22.14], [5.634, 4.548, 20.147], [7.378, 7.072, 23.542], [0.382, 8.542, 22.146], [0.383, 5.82, 21.953], [7.371, 3.292, 22.146], [2.29, 8.838, 18.517], [0.381, 7.076, 23.536], [2.13, 9.66, 22.439], [3.883, 5.816, 21.957], [9.131, 8.724, 18.495], [5.491, 3.156, 16.631], [2.581, 9.122, 16.488], [7.374, 1.826, 23.536], [9.134, 8.222, 23.968], [1.895, 1.967, 19.961], [10.129, 7.058, 18.654], [2.486, 9.861, 14.83], [6.97, 1.008, 16.127], [8.21, 4.864, 16.361], [6.349, 2.449, 15.422], [3.32, 5.028, 16.417], [8.734, 9.072, 16.439], [6.987, 9.603, 14.411], [5.268, 1.618, 14.223], [7.231, 9.708, 16.07], [4.511, 5.972, 15.393], [1.787, 2.892, 17.985], [5.096, 3.411, 18.584], [9.597, 7.665, 14.312], [9.069, 4.98, 20.322], [5.751, 1.925, 19.525], [3.056, 4.218, 12.341], [6.116, 3.842, 13.875], [2.158, 9.944, 20.282], [4.063, 7.548, 18.046], [5.502, 10.358, 13.462], [0.768, 1.632, 17.712], [1.918, 1.005, 14.471], [2.175, 6.551, 16.25], [1.4, 8.472, 14.146]]}, "structure_after_r2SCAN": {"cell_angstrom": [10.5, 10.5, 29.0], "elements": "Si Si O O O Si O Si Si O O Si O O Si O O O O O O Si O O Si Si Si Si O O O Si O O O O Si O Si O O O O O Si O O O Si O O Si O Si O O Si O O O Si O Si O O O O O Si O Si O O O O Hf O Hf O Hf O O Hf O Hf Hf O O Hf O O O Hf O Hf O Hf O O O Hf O Hf O Hf Hf O Hf O O O O O O O O O O O O Hf O O O O Hf Hf O O Hf O O O Hf Hf Hf O Hf O O Hf O O O Ga O V V Ga O O O V O V Ga O O O O O O O Ga O O O O", "tags": "011011000100011110110110101111011001110111111100100100111010000011000100212111112222122221121212211111221112212111212121221212121222212221112211111111111111111111111111", "positions_angstrom": [[5.265, 9.789, 6.088], [7.558, 5.782, 9.134], [2.948, 6.81, 11.755], [4.364, 3.748, 6.492], [8.705, 5.432, 10.246], [2.047, 5.512, 12.101], [2.082, 4.79, 7.143], [4.171, 7.804, 8.101], [0.012, 1.104, 6.815], [2.962, 9.438, 11.743], [4.382, 6.175, 7.82], [0.307, 8.926, 5.823], [2.952, 1.602, 7.298], [10.452, 2.644, 13.546], [9.094, 9.016, 10.999], [8.117, 2.073, 12.479], [6.623, 6.134, 12.486], [5.263, 8.869, 7.465], [9.928, 3.332, 11.074], [8.758, 0.081, 10.809], [6.665, 4.502, 8.613], [3.709, 8.108, 11.227], [1.795, 2.933, 9.033], [0.81, 10.486, 5.926], [0.716, 1.229, 13.46], [8.231, 9.89, 6.06], [10.489, 8.95, 13.549], [6.577, 7.36, 11.454], [1.271, 5.716, 13.503], [1.235, 0.941, 11.928], [0.596, 0.721, 8.313], [7.274, 5.2, 13.587], [8.688, 4.583, 13.08], [3.448, 6.298, 5.452], [4.139, 8.991, 5.162], [7.819, 8.326, 11.713], [2.694, 0.493, 11.391], [7.419, 2.132, 9.932], [2.056, 1.378, 8.631], [10.372, 8.759, 11.944], [9.392, 8.282, 9.609], [4.364, 9.491, 14.323], [6.553, 6.809, 9.923], [6.267, 0.438, 11.758], [10.155, 4.682, 10.214], [3.81, 1.394, 12.112], [1.498, 8.148, 5.032], [10.365, 4.466, 8.619], [9.296, 3.178, 12.552], [6.758, 9.815, 5.401], [2.825, 8.132, 7.243], [6.241, 3.16, 9.482], [8.307, 6.558, 7.912], [2.994, 7.885, 5.635], [3.858, 8.094, 9.63], [2.807, 0.588, 9.786], [7.609, 1.144, 11.224], [8.932, 0.849, 6.452], [10.175, 10.521, 13.846], [9.318, 9.075, 5.134], [3.603, 5.219, 6.713], [0.397, 2.699, 6.704], [4.455, 2.186, 7.099], [5.073, 0.924, 6.262], [5.498, 3.566, 10.866], [0.944, 5.401, 10.894], [5.297, 2.321, 8.498], [10.45, 8.149, 7.241], [1.056, 3.74, 7.813], [5.223, 8.167, 11.806], [9.045, 8.014, 8.071], [8.076, 9.159, 7.493], [2.413, 6.219, 23.791], [2.596, 3.802, 16.297], [9.408, 6.219, 23.788], [0.769, 6.683, 15.074], [3.861, 2.721, 18.267], [4.066, 6.425, 19.692], [1.056, 4.596, 18.321], [4.342, 8.046, 15.936], [9.402, 3.409, 23.847], [2.407, 0.968, 23.797], [0.66, 2.26, 23.425], [0.663, 1.007, 21.842], [4.637, 3.132, 12.544], [9.415, 10.098, 22.328], [9.413, 0.97, 23.799], [0.659, 3.733, 22.039], [4.16, 7.508, 23.423], [9.978, 5.503, 16.155], [7.613, 5.2, 17.803], [5.91, 8.658, 23.85], [7.534, 6.179, 19.712], [5.906, 0.968, 23.784], [5.972, 9.026, 18.746], [7.668, 1.001, 21.841], [2.411, 4.846, 22.32], [9.36, 10.168, 20.161], [2.552, 5.149, 20.283], [9.35, 2.209, 19.532], [7.694, 1.197, 19.754], [5.987, 10.353, 20.268], [9.406, 4.844, 22.322], [7.646, 6.255, 21.841], [0.766, 6.059, 19.658], [4.03, 1.329, 19.74], [4.38, 5.299, 18.017], [5.903, 4.848, 22.324], [2.413, 3.411, 23.848], [6.17, 8.894, 16.564], [2.41, 8.661, 23.849], [7.812, 7.887, 18.732], [2.354, 7.557, 19.6], [7.569, 10.396, 18.17], [7.665, 8.979, 22.038], [7.54, 5.97, 15.014], [5.906, 6.216, 23.802], [0.699, 10.111, 18.28], [4.148, 0.999, 21.836], [8.141, 3.494, 15.594], [5.911, 10.09, 22.32], [5.903, 3.409, 23.848], [5.794, 7.499, 20.053], [4.162, 8.975, 22.031], [4.26, 10.364, 18.419], [4.155, 2.259, 23.417], [0.567, 1.197, 19.635], [4.158, 3.723, 22.023], [5.888, 4.945, 20.063], [7.66, 7.508, 23.425], [0.663, 8.979, 22.028], [0.665, 6.256, 21.836], [7.653, 3.729, 22.029], [2.532, 9.209, 18.457], [0.663, 7.512, 23.419], [2.412, 10.097, 22.322], [4.165, 6.252, 21.84], [9.422, 9.106, 18.366], [5.641, 3.444, 16.508], [2.758, 9.359, 16.424], [7.656, 2.262, 23.419], [9.416, 8.659, 23.851], [2.158, 2.378, 19.829], [10.489, 7.468, 18.461], [2.607, 10.031, 14.753], [7.091, 1.258, 16.058], [8.357, 5.056, 16.265], [6.464, 2.672, 15.328], [3.62, 5.287, 16.3], [8.988, 9.396, 16.327], [7.153, 9.866, 14.343], [5.356, 1.78, 14.168], [7.449, 9.977, 15.995], [4.792, 6.269, 15.303], [2.056, 3.252, 17.896], [5.384, 3.799, 18.506], [9.738, 7.779, 14.346], [9.36, 5.406, 20.187], [6.054, 2.312, 19.409], [3.065, 4.263, 12.333], [6.197, 3.985, 13.812], [2.437, 10.37, 20.177], [4.306, 7.897, 17.999], [5.618, 10.536, 13.413], [0.998, 2.03, 17.608], [1.991, 1.166, 14.437], [2.444, 6.788, 16.155], [1.511, 8.634, 14.113]]}, "run_times": ["melt and quench of 2 cells with the learned potential PET-MAD, 64 runs (168 atoms): 2,579 to 6,578 s each on 4 vCPUs (AMD EPYC, Intel Xeon).", "r²SCAN relaxation, 128 runs (168 atoms): 126 to 1,663 s each on 16 vCPUs (AMD EPYC, Intel Xeon).", "HSE06 single point, 4 runs (168 atoms): 616 to 1,709 s each on 16 vCPUs (AMD EPYC, Intel Xeon)."]}